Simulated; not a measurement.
{"property": "core-level binding energies and their shifts (XPS)", "surface": "bare α-Al₂O₃(0001)", "species": "CHF3 (trifluoromethane), adsorbed whole. 1 of its F is bonded to 1 Al of the surface.", "structure_from": "r²SCAN+rVV10 in our DFT code relaxed it, after a search with a learned potential. It's the lowest structure found in which the adsorbate stays whole, and its reactions, which may lead lower, weren't searched for. In that functional it lies at -0.84 eV from the clean slab and the free adsorbate.", "series": ["Core levels after adsorption of the fluoromethanes on bare α-Al₂O₃(0001), changing the number of F", "Core levels after adsorption of compounds of C on bare α-Al₂O₃(0001), changing the ligands", "Core levels after adsorption of CHF3 on bare oxides, changing the oxide", "Core levels after adsorption of CHF3 on α-Al₂O₃(0001), changing how the surface is ended"], "slab": "The slab was cut from the bulk crystal, with 4 Al–O₃–Al layers, of which the lowest is held. Its back is bare and relaxed. Here its cell has 56 Al, 84 O, C, H and 3 F in all, on 1.37 nm², which makes 0.73 of the added species per nm².", "definition": "A binding energy is the energy that takes one electron out of that atom's core shell, with the other electrons relaxed and the nuclei held, as in the main line of an X-ray photoelectron spectrum (XPS). It counts from the clean face's vacuum level, with the substrate's own lines held where they are on the clean face, as spectra are aligned in practice. A measured spectrum counts from the sample's Fermi level, and so lies several eV lower, so it's the distances between the lines here, the substrate's included, that compare with one. A shift is this line less the other, so that a positive one is a higher binding energy. Its initial-state part is the change in the depth of the shell's Kohn–Sham level without a hole, and its final-state part is the rest, which is negative where the hole is better screened. Satellites, multiplets and vibrations are left out.", "method": "Plane-wave PAW DFT in VASP 6.6.1, in r²SCAN, HSE06 and PBEsol, all on that one structure, with a cutoff of 450 eV, real-space projectors, Gaussian smearing of 0.05 eV, the Γ point, and the Coulomb kernel cut off across the vacuum. The PAW files are Al_GW, O, C, H and F. Each energy is the difference of two self-consistent total energies, with and without the hole (ΔSCF). The hole is spherical and has no spin, and the rest of the core is frozen. The runs have no spin. The electron leaves the slab. Our own classical correction turns the thin slab, with a hole in every cell, into a thick solid with one hole. It treats the hole as a charge in a layered dielectric (after Komsa and Pasquarello, Phys. Rev. Lett. 110, 095505, 2013), whose permittivity is the slab's own answer to a field in r²SCAN. With a hole the bands' fillings are held, with few or no empty bands, so VASP's warnings of too few bands and of their order are expected. The energy is minimised until a step gains under 3 meV, or for at most 16 steps (twice, if those still gain over 30), in PBEsol from the ground state's orbitals, and then in each other functional from the last one's. That aims at the state which grows out of the ground state, though where the hole pulls an empty level down, electrons can drift into it. Charges are Bader's, from critic2, and count the hole's own. They're only a rough guide to a shift, since a hole makes its atom's basin swell, and the border between two atoms of one element moves easily. So a species' gain of Bader electrons overstates what the hole draws from the slab, most of all where its atom is bonded to the surface. A bond here is a distance within about 0.4 Å of the sum of two covalent radii.", "scale": "The calculation gives only differences, so each functional is made to match one measured line of each element, which no shift depends on: F 1s at 694.31 eV in HF gas (as given by Beach, 1985); C 1s at 290.84 eV in CH4 gas (as given by Wang and Chong, 2025); Al 2p3/2 at 72.7 eV from the Fermi level in aluminium (as given by Preobrajenski et al., 2021), with HSE06 made to match r²SCAN on AlCl3 gas instead; O 1s at 539.9 eV in H2O gas (as given by Ozaki et al., 2016). ", "known_errors": "Our lab check was on OH, water and small molecules on oxides, half of them on TiO₂. r²SCAN missed 14 measured shifts between two lines of one element in one sample by 0.30 eV on average, or 11% of their mean size (HSE06 by 0.31 eV and PBEsol by 0.29 eV), and by 1.1 at most, and had the right sign in 14 of the 14 of 0.2 eV or more. It missed 4 distances between lines of unlike elements by 0.34 eV on average, or 0.16% (HSE06 by 0.26 eV and PBEsol by 0.53 eV), and by 0.5 at most. That met our own marks. It had no case like this one, with such a species on this sort of substrate, so these values' errors may be larger. The scale of Al is set in a metallic crystal, and carries over to other materials less well. On such scales r²SCAN's binding energies of gases were off from measurements by -0.1 to +0.1 eV for Sn, -1.2 to -0.3 eV for Ti, -1.1 to -0.3 eV for Cr, +0.3 to +0.4 eV for Fe and +0.2 to +0.9 eV for Co (at most 0.3%), and no other element was tested. A distance between such a line and another element's has that error too, and shifts between like compounds should be surer. On the molecules by which we chose the PAW files, r²SCAN's shifts differed on average from those of all-electron PySCF, whose whole core relaxes, by 0.03 eV for F (3%; 8 molecules; 0.01 eV in the final-state part alone), 0.05 eV for C (1%; 10 molecules; 0.03 eV in the final-state part alone), 0.15 eV for Al (6%; 6 molecules; 0.09 eV in the final-state part alone) and 0.03 eV for O (2%; 8 molecules; 0.05 eV in the final-state part alone). In tests on a few insulators and semiconductors, a line moved by 0.03 eV on average and 0.16 at most with the holes twice as far apart, at the same coverage (21 holes, in PBEsol); by 0.03 eV on average and 0.10 at most with a thicker slab (9 holes, in PBEsol); by 0.01 eV on average and 0.08 at most with a finer k-mesh (15 holes, in PBEsol); by 0.03 eV on average and 0.13 at most with a cutoff of 600 eV and exact projectors (9 holes, in r²SCAN). Between our thin slabs of one compound, the distance of the substrate's own lines from each other varies by up to about 0.4 eV (0.7 in SrTiO₃). No shift of a surface species from a free molecule was checked against measurements, and such a one also has the error of the face's vacuum level. The lines are for this coverage, and include the field of the species in the other cells. In three PBEsol tests outside metals, a quarter of the coverage moved a line by 0.14 to 0.37 eV, or 14 to 27% of the species' change to the vacuum level. A line also depends on its structure: bonds 0.02 Å shorter moved one molecule's Hf 4f by 0.22 eV.", "substrate": {"about": "Its own lines are of a hole on one atom near the clean slab's middle, which is only 3 Å under its outermost atoms, moved by their initial-state shifts to the mean of that element's atoms there.", "binding_energy_eV": {"Al 2p3/2": {"r²SCAN": 78.69, "HSE06": 78.57, "PBEsol": 78.47}, "O 1s": {"r²SCAN": 535.34, "HSE06": 535.24, "PBEsol": 535.46}}, "electronic_permittivity_in_the_slab's_middle_in_r²SCAN": 3.2, "change_of_the_vacuum_level_from_the_clean_face's_in_r²SCAN_eV": -0.05}, "lines": [{"line": "F 1s", "atom": "F1", "which_is": "F in CHF3, bonded to C, and to Al of the surface", "atoms_like_it_with_itself": 1, "bond_lengths_ang": {"C": [1.46], "surface Al": [1.94]}, "height_over_the_clean_face's_outermost_heavy_atom_ang": 2.1, "binding_energy_eV": {"r²SCAN": 694.14, "HSE06": 694.11, "PBEsol": 694.05}, "shifts": [{"from": "free CHF3's F bonded to C", "eV": {"r²SCAN": -0.42, "HSE06": -0.45, "PBEsol": -0.5}, "initial-state_part_in_r²SCAN_eV": 1.3, "final-state_part_in_r²SCAN_eV": -1.72}], "in_r²SCAN": {"bader_charge_without_and_with_the_hole_e": [-0.69, 0.02], "species'_gain_of_bader_electrons_with_the_hole": 0.11, "correction_for_the_hole's_images_already_included_eV": 2.49}}, {"line": "C 1s", "atom": "C2", "which_is": "C in CHF3, bonded to H and 3 F", "atoms_like_it_with_itself": 1, "bond_lengths_ang": {"H": [1.09], "F": [1.31, 1.32, 1.46]}, "height_over_the_clean_face's_outermost_heavy_atom_ang": 2.5, "rerun": "So r²SCAN and HSE06 were run again from r²SCAN's own ground state, which stops sooner, with less of that transfer, and those are the values here. Where a transfer is real, the first value may be the better one. PBEsol's correction for the images takes the new dipole too. At first r²SCAN gave 298.02 eV.", "doubt": "Its energy was slow to settle, probably as electrons drifted into a level that the hole pulls down. So every functional's value may include some or all of that transfer, and a measured line may be split, or lie higher. ", "binding_energy_eV": {"r²SCAN": 298.22, "HSE06": 298.49, "PBEsol": 297.87}, "shifts": [{"from": "free CHF3's C bonded to H and 3 F", "eV": {"r²SCAN": -0.86, "HSE06": -0.76, "PBEsol": -0.98}, "initial-state_part_in_r²SCAN_eV": 0.59, "final-state_part_in_r²SCAN_eV": -1.45}], "in_r²SCAN": {"bader_charge_without_and_with_the_hole_e": [1.71, 0.83], "species'_gain_of_bader_electrons_with_the_hole": 0.25, "correction_for_the_hole's_images_already_included_eV": 2.48}}, {"line": "F 1s", "atom": "F3", "which_is": "F in CHF3, bonded to C", "atoms_like_it_with_itself": 2, "bond_lengths_ang": {"C": [1.31]}, "height_over_the_clean_face's_outermost_heavy_atom_ang": 2.8, "binding_energy_eV": {"r²SCAN": 694.41, "HSE06": 694.41, "PBEsol": 694.33}, "shifts": [{"from": "free CHF3's F bonded to C", "eV": {"r²SCAN": -0.15, "HSE06": -0.15, "PBEsol": -0.22}, "initial-state_part_in_r²SCAN_eV": 0.91, "final-state_part_in_r²SCAN_eV": -1.06}], "in_r²SCAN": {"bader_charge_without_and_with_the_hole_e": [-0.67, 0.08], "species'_gain_of_bader_electrons_with_the_hole": 0.09, "correction_for_the_hole's_images_already_included_eV": 2.58}}, {"line": "Al 2p3/2", "atom": "Al4", "which_is": "surface Al bonded to 3 O, and to F of the species", "atoms_like_it_with_itself": 1, "bond_lengths_ang": {"O": [1.7, 1.7, 1.71], "species F": [1.94]}, "height_over_the_clean_face's_outermost_heavy_atom_ang": 0.2, "binding_energy_eV": {"r²SCAN": 79.04, "HSE06": 79.0, "PBEsol": 78.91}, "shifts": [{"from": "the substrate's own line", "eV": {"r²SCAN": 0.35, "HSE06": 0.43, "PBEsol": 0.44}, "initial-state_part_in_r²SCAN_eV": -0.16, "final-state_part_in_r²SCAN_eV": 0.51}], "in_r²SCAN": {"bader_charge_without_and_with_the_hole_e": [2.48, 2.97], "correction_for_the_hole's_images_already_included_eV": 2.2}}], "agreement_of_the_functionals": {"shifts_whose_sign_they_agree_on": 4, "shifts_whose_sign_they_disagree_on": 0, "their_mean_span": "0.12 eV, or 26% of the shifts' mean size"}, "clean_face's_top_atoms'_binding_energies_in_r²SCAN_eV": ["Al bonded to 3 O, 0.0 Å deep: 79.04", "Al bonded to 6 O, 1.0 Å deep: 78.19", "Al bonded to 6 O, 1.3 Å deep: 78.65"], "structure": {"about": "In Å, with z along the outward normal. The atoms with lines are numbered, and the rest of the species and the slab's nearest atoms follow.", "cell_ang": [[12.576, 0.0, 0.0], [-6.288, 10.891, 0.0], [0.0, 0.0, 21.0]], "atoms": ["F1 0.00 0.00 0.00", "C2 -1.38 -0.27 0.37", "F3 -1.42 -1.54 0.68", "Al4 0.37 0.07 -1.91", "H -2.00 0.01 -0.49", "F -1.57 0.47 1.45", "O 1.92 -0.51 -2.28", "O 0.09 1.70 -2.29", "O -0.92 -0.98 -2.32", "O -2.55 1.03 -2.26", "O -3.50 -1.38 -2.27", "Al 3.04 0.59 -3.14", "Al -0.53 -2.51 -3.15", "Al -1.42 2.13 -3.14", "Al -2.32 -0.45 -3.45", "O 0.58 -1.56 -4.44", "O 1.67 1.07 -4.44", "O -1.16 0.70 -4.44", "O 0.98 -2.93 -2.27", "O 2.65 2.11 -2.27", "Al 2.15 -1.99 -3.42", "Al 1.25 2.65 -3.42", "Al -4.14 1.64 -2.27", "Al 0.36 0.07 -5.30"]}, "run_times": ["the ground state of a slab in VASP, in PBEsol and then r²SCAN and then HSE06, with its answer to a field (145 atoms): 2,372 s on 16 vCPUs (AMD EPYC).", "a core hole of a slab in VASP, in PBEsol and then r²SCAN and then HSE06, 4 runs (145 atoms): 1,005 to 2,011 s each on 16 vCPUs (AMD EPYC).", "a core hole of a slab in VASP, in r²SCAN and then HSE06 (145 atoms): 1,532 s on 16 vCPUs (Intel Xeon)."]}